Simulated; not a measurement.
{"formula": "Li4SeO5", "space_group": "C2/c", "property": "point defect", "of": {"defect": "interstitial Cu"}, "method": {"name": "HSE06 supercell at one k-point, with the atoms held where r²SCAN left them after a search in PBEsol, and corrected for its size", "program": "VASP 6.6.1, with our DFT code for the band gap and the permittivities, and pydefect 0.10.1 for the correction", "known_error": "Twelve levels of V to Ni in five semiconductors, none an oxide or halide, lay 0.2 eV too near the valence band on average and up to 0.75."}, "notes": ["Charges from +3 to −3 were calculated, in a supercell of 80 atoms whose images lie 9.7 Å apart. There, at one mean-value k-point, away from Γ, VASP relaxed 17 defect structures with PBEsol, and then, with r²SCAN, the best at each charge that the defect held. A relaxation stops, often at its first step in the second functional, once it is predicted to gain under 4 meV more in the first or 8 meV in the second, and that gain is counted. One that runs out of steps may have up to 50 meV left. The size correction (after Kumagai and Oba) uses a static permittivity of 5.8 to 12.8 by axis.", "The study in r²SCAN has these doubts. A charge more negative than −1 would be unusual for this defect, and isn't counted. Its last electrons may be trapped on the host's atoms beside it. Whether a charge more negative than −1 is stable isn't known, since that turns on an energy that this method can't give. The hybrid ran only on its structures, so a level beside a charge of −2 isn't settled here either.", "Where Cu has a partly filled d or f shell, its levels are less sure, since its structures and spins come from semilocal functionals, and a hybrid too can misplace such a shell.", "Each charge's spin was chosen at a k-point that splits degenerate levels, and in PBEsol unless another came close there, so a higher one may be the true one. Only its likeliest places were calculated, so a lower one may have been missed. Only the nearest neighbours are listed, so longer bonds may be left out.", "The remaining notes are on the crystal's structure and ground state.", "The gap in r²SCAN is typically 20 to 30% too narrow, by our tests."], "caution": "Some of these results are doubtful; see the notes after them.", "values": {"host_band_gap_eV": 4.81, "stable_charges": [2, 1, -1], "further_charges_may_be_stable": true, "transition_levels": [{"charges": "+2/+1", "above_valence_band_eV": 1.46, "below_conduction_band_eV": 3.34}, {"charges": "+1/-1", "above_valence_band_eV": 3.65, "below_conduction_band_eV": 1.16}]}, "structure": {"cell": {"a": 8.692, "b": 5.725, "c": 7.797, "beta": 98.22}, "sites": [["Li", "8f", 0.1063, 0.1717, 0.4432], ["Li", "8f", 0.1984, 0.3354, 0.1464], ["Se", "4e", 0, 0.6714, 0.25], ["O", "4e", 0, 0.3711, 0.25], ["O", "8f", 0.0889, 0.1785, 0.9265], ["O", "8f", 0.178, 0.3288, 0.6596]], "relaxed_in": "r²SCAN", "starting_structure": "a calculated one from the Materials Project"}, "ground_state": {"method": "r²SCAN", "program": "our DFT code", "energy_above_hull_meV_per_atom": 0, "magnetic_order": "none"}, "notes_on_the_results": {"notes": ["VASP then ran HSE06 on seven of the defect's structures and on the perfect cell, with the atoms held. Those are the states that were stable in r²SCAN or might become so, with any other spin that lay lowest in PBEsol but that neither of the two could hold, and the hybrid hasn't tested any other charge. The valence-band top is the perfect cell's highest level, moved by r²SCAN's step from its k-point to the true top, and the gap of 4.8 eV is HSE06's by our DFT code.", "As the Fermi level rises through the gap, the defect's charge seems to go from +2 to +1, then −1, then −2. (+2/+1) lies 1.46 eV above the valence-band top and 3.34 eV below the conduction-band bottom. (+1/−1) lies 3.65 eV above the valence-band top and 1.16 eV below the conduction-band bottom. It takes more than one electron at once (negative U), and there the charge 0 lies 0.15 eV higher. (−1/−2) isn't settled, and came out 3.81 eV above the valence-band top and 1.00 eV below the conduction-band bottom.", "Counting from the valence-band top, the study from r²SCAN's energies, in the same gap, has (+2/+1) at 1.48 eV; (+1/−1) at 3.46 eV; (−1/−2) at 3.65 eV. Not all of that study's levels are settled.", "At a charge of +1, it has 3 O at 1.93 to 2.00 Å and 3 Li at 2.23 to 2.27 Å. At a charge of +2, with one unpaired electron and 66% of the atoms' spin on one Cu, it has 5 O at 1.93 to 2.21 Å and 1 Li at 2.28 Å. At a charge of −1, it has 4 O at 2.04 to 2.17 Å, 4 Li at 2.17 to 2.49 Å and 1 Se at 2.41 Å, and one O atom has moved 0.8 Å off its site. At a charge of −2, with one unpaired electron and 61% of the atoms' spin on one Cu, it has 4 O at 1.84 to 2.15 Å and 1 Li at 2.15 Å, and 2 O atoms have moved 0.7 to 0.8 Å off their sites.", "At a charge of −2, HSE06 leaves a force of 0.8 eV/Å, net of any in the perfect cell, on an atom, so that state might gain up to some tenths of an eV by relaxing.", "HSE06 often makes so wide a gap too narrow, by a few tenths of an eV or, in the widest, by over 2 eV, so levels may lie further from one edge or both than is given, and one just inside the true gap may be missed.", "The remaining notes are on the crystal's structure and ground state.", "Learned potentials relaxed some other structures of this formula and put them higher, and DFT didn't calculate them, so one may still be lower."]}, "run_times": {"this_property": ["Our DFT code, r²SCAN single point (20 atoms, 48 k-points): 14 s on 4 vCPUs (Intel Xeon Platinum 8175M).", "Our DFT code, HSE06 single point with band energies (20 atoms, 30 k-points, bands at 2 k-points): 23 s on 16 vCPUs (AMD EPYC).", "Our DFT code, r²SCAN single point with band energies (20 atoms, 108 k-points, bands at 4 k-points): 7 s on 4 vCPUs (AMD EPYC).", "Our DFT code, r²SCAN DFPT Γ-point phonons, permittivity and Born charges with their ground state (20 atoms, 48 k-points, further k-points of its own for the field's response): 25 s on 16 vCPUs (AMD EPYC).", "pydefect, finite-size charge corrections, 28 runs: 2 to 4 s each on 4 vCPUs, summing to 68 s.", "Its runs, timed or not, include those on the perfect crystal, and the semilocal search for the defect's structures."]}}